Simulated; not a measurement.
{"material": "amorphous Zr₄₇Cu₃₀Ni₂₃", "family": "amorphous metals", "design": {"base": "Zr", "second": "Cu", "second_percent": 30, "third": "Ni", "third_percent": 23, "fourth": null, "fourth_percent": 0}, "nominal_atomic_percent": {"Cu": 30.0, "Ni": 23.0, "Zr": 47.0}, "method": "One cell of this glass, which learned potentials quenched from the melt and DFT then relaxed. One cell's values scatter about the glass's. So fast a quench leaves more disorder than a real glass has, and the composition may really crystallise or unmix. VASP then calculated the cells in r²SCAN at one k-point, without spin. A cell counts as relaxed if no force is over 0.15 eV/Å. For the moduli, our DFT code relaxed the atoms of this cell further, to a tolerance of 0.01 eV/Å, in r²SCAN at one k-point, at VASP's volume and with spin treated as in VASP. Atoms moved by up to 0.67 Å, so the moduli are of a slightly different structure from the other values'. Our DFT code then relaxed the atoms again under each of six strains, at ±1%. A cell gives no moduli if an atom then moves by over 0.15 Å. One k-point is coarse for a metal, so a finer mesh could move the moduli either way. The moduli are Voigt's averages, an upper bound. Neighbours are counted within the mean of their solid-angle shells, and their means are over the atoms. The mean bond length averages each kind of bond's median. The formation energy is from the elements' crystals and molecules, whose runs had their own cutoff and k-meshes, with no correction.", "check_against_measurements": {"summary": "Against measurements on amorphous metals, this method's mean error, and its root-mean-square error in a change, were: density 3% high and 9% (31 cases); Young's modulus 9% low and 17% (58 cases, and 2 with no value). Over amorphous materials of all sorts, they were 1% high and 2% for 50 bond lengths, and 1% high and 13% for 53 coordination numbers. No formation energy or thermal conductivity was compared. Magnetisations were compared almost only for alloys rich in Fe, Co and Ni. The spins start parallel, so a dilute alloy can keep a moment here and really be no ferromagnet, as Co₄₅Y₅₅ did, with 0.12 T. Moduli for which DFT relaxed the atoms under strain, as here, weren't compared with measurements. In those that were, a learned potential proposed how the atoms shift, which relaxes them less fully, and so gives stiffer values. So this record's method is probably further below measured moduli, on average, than that comparison shows.", "properties": {"density": {"bar": "missed, with an error in a change of 9%, against a bar of 5.5% and 80% for predicting no change", "least_change_taken_as_resolved": "10%"}, "Young's modulus": {"bar": "unchecked", "least_change_taken_as_resolved": "22%"}}}, "atoms_in_the_cell": {"Cu": 30, "Ni": 23, "Zr": 47}, "density_g_per_cm3": 7.495, "youngs_modulus_gpa": 75.958, "mean_coordination": 12.08, "mean_bond_length_angstrom": 2.881, "formation_energy_ev_per_atom": -0.173, "bulk_modulus_gpa": 127.363, "shear_modulus_gpa": 27.116, "failures": [], "structure_from_the_learned_potential": {"cubic_cell_side_angstrom": 11.884, "positions_angstrom": {"Cu": [[11.271, 6.86, 10.968], [0.939, 8.118, 0.3], [11.53, 7.503, 8.243], [0.222, 9.248, 9.899], [6.198, 9.168, 5.143], [6.948, 1.57, 10.152], [3.638, 8.432, 8.462], [4.976, 9.693, 0.69], [3.71, 6.749, 3.736], [3.642, 5.028, 5.343], [3.16, 3.154, 6.854], [9.962, 3.522, 0.593], [1.456, 9.34, 7.833], [4.811, 2.817, 10.77], [3.935, 9.33, 6.165], [11.023, 6.099, 6.363], [7.523, 8.269, 0.063], [9.794, 11.604, 2.159], [1.984, 0.457, 0.396], [8.466, 10.277, 8.168], [6.14, 5.616, 0.583], [5.469, 11.512, 2.594], [5.691, 7.608, 1.876], [0.563, 11.126, 2.786], [2.388, 10.011, 1.555], [6.344, 11.602, 7.995], [7.999, 6.936, 2.107], [4.528, 2.437, 4.797], [6.882, 6.194, 7.341], [11.005, 2.045, 9.167]], "Ni": [[8.743, 5.214, 5.797], [10.161, 11.138, 9.802], [7.706, 3.528, 7.686], [2.248, 5.18, 2.526], [4.048, 5.165, 10.91], [7.48, 0.426, 0.969], [8.857, 3.34, 10.019], [11.759, 8.404, 5.81], [2.825, 1.006, 5.77], [0.68, 1.028, 4.484], [6.809, 1.464, 6.202], [10.24, 3.507, 7.291], [8.341, 8.574, 4.054], [4.854, 7.135, 6.111], [0.908, 5.707, 4.528], [4.894, 10.48, 9.877], [1.541, 5.067, 11.728], [7.422, 7.254, 9.536], [0.423, 2.405, 11.492], [8.611, 2.797, 5.397], [3.339, 0.824, 10.069], [9.186, 2.055, 2.38], [9.135, 10.315, 0.21]], "Zr": [[8.748, 5.777, 11.673], [2.847, 3.115, 0.878], [11.858, 1.867, 2.085], [7.968, 10.964, 5.609], [5.141, 2.063, 8.132], [3.287, 11.307, 7.964], [9.661, 1.136, 11.423], [6.269, 4.1, 5.707], [2.362, 3.262, 9.666], [11.661, 5.311, 1.671], [9.297, 5.656, 8.441], [3.239, 6.839, 0.942], [7.252, 10.724, 10.541], [4.896, 0.476, 0.158], [11.699, 10.632, 0.328], [10.95, 3.806, 4.767], [6.892, 1.619, 3.498], [11.324, 4.357, 10.214], [1.054, 4.691, 7.308], [1.671, 10.57, 5.258], [4.969, 11.72, 5.402], [10.097, 0.885, 4.732], [8.787, 1.199, 8.017], [9.001, 8.077, 6.588], [6.606, 6.718, 4.402], [10.563, 9.855, 4.136], [1.104, 8.05, 3.089], [4.202, 5.503, 8.068], [1.876, 6.722, 9.729], [4.178, 9.282, 3.394], [10.992, 10.595, 7.327], [9.546, 8.596, 9.999], [2.728, 9.789, 10.84], [5.192, 7.679, 10.652], [2.191, 7.302, 6.196], [7.463, 9.962, 2.202], [10.175, 8.256, 1.399], [2.977, 0.536, 2.93], [6.553, 4.641, 9.782], [2.045, 3.243, 4.237], [8.319, 4.378, 2.994], [0.646, 1.688, 6.975], [10.159, 6.737, 4.006], [6.138, 8.849, 7.828], [0.817, 0.209, 9.808], [7.106, 2.956, 0.54], [5.037, 4.403, 2.738]]}}, "structure_relaxed_by_dft": {"cubic_cell_side_angstrom": 11.867, "positions_angstrom": {"Cu": [[11.236, 6.84, 10.937], [0.932, 8.054, 0.286], [11.468, 7.474, 8.256], [0.228, 9.184, 9.917], [6.208, 9.196, 5.13], [6.975, 1.53, 10.242], [3.59, 8.443, 8.433], [4.994, 9.63, 0.662], [3.764, 6.765, 3.739], [3.593, 5.035, 5.324], [3.284, 3.108, 6.83], [9.938, 3.535, 0.556], [1.391, 9.341, 7.855], [4.809, 2.826, 10.802], [3.947, 9.325, 6.119], [11.031, 6.017, 6.416], [7.442, 8.259, 0.064], [9.75, 11.586, 2.198], [1.945, 0.445, 0.415], [8.436, 10.247, 8.164], [6.134, 5.669, 0.548], [5.486, 11.513, 2.617], [5.659, 7.586, 1.951], [0.589, 11.125, 2.78], [2.412, 10.006, 1.544], [6.314, 11.539, 7.941], [7.948, 6.915, 2.111], [4.513, 2.446, 4.608], [6.873, 6.168, 7.328], [11.009, 2.065, 9.145]], "Ni": [[8.719, 5.2, 5.791], [10.114, 11.093, 9.801], [7.71, 3.555, 7.642], [2.252, 5.241, 2.543], [4.029, 5.181, 10.912], [7.47, 0.427, 0.925], [8.871, 3.347, 9.945], [11.704, 8.351, 5.867], [2.82, 1.067, 5.698], [0.679, 1.043, 4.48], [6.848, 1.465, 6.208], [10.21, 3.512, 7.281], [8.339, 8.559, 4.088], [4.845, 7.109, 6.138], [0.919, 5.738, 4.527], [4.848, 10.517, 9.819], [1.554, 5.065, 11.69], [7.415, 7.276, 9.521], [0.4, 2.431, 11.499], [8.542, 2.825, 5.276], [3.288, 0.781, 10.094], [9.189, 2.053, 2.348], [9.094, 10.294, 0.246]], "Zr": [[8.715, 5.785, 11.644], [2.84, 3.106, 0.904], [11.826, 1.843, 2.07], [8.031, 10.967, 5.555], [5.22, 1.997, 8.231], [3.235, 11.33, 7.94], [9.645, 1.118, 11.399], [6.171, 4.064, 5.726], [2.382, 3.232, 9.633], [11.69, 5.273, 1.649], [9.282, 5.657, 8.432], [3.252, 6.895, 0.936], [7.195, 10.681, 10.521], [4.876, 0.461, 0.171], [11.658, 10.542, 0.349], [10.944, 3.782, 4.765], [6.903, 1.653, 3.444], [11.326, 4.361, 10.173], [1.166, 4.653, 7.26], [1.657, 10.583, 5.271], [4.971, 11.761, 5.414], [10.094, 0.886, 4.786], [8.764, 1.194, 8.007], [9.015, 8.067, 6.608], [6.622, 6.702, 4.463], [10.578, 9.803, 4.12], [1.077, 8.039, 3.035], [4.184, 5.495, 8.062], [1.887, 6.665, 9.689], [4.175, 9.314, 3.396], [10.963, 10.643, 7.297], [9.51, 8.585, 10.035], [2.725, 9.735, 10.824], [5.133, 7.658, 10.59], [2.173, 7.33, 6.172], [7.447, 9.933, 2.212], [10.152, 8.186, 1.405], [2.99, 0.561, 2.921], [6.537, 4.621, 9.73], [2.019, 3.254, 4.184], [8.337, 4.415, 2.993], [0.719, 1.637, 7.025], [10.196, 6.703, 4.046], [6.108, 8.807, 7.788], [0.762, 0.172, 9.853], [7.134, 3.0, 0.521], [5.059, 4.451, 2.708]]}}, "run_times": ["tight r²SCAN relaxation in our DFT code, 6 runs (100 atoms): 50 to 539 s each on 16 vCPUs (AMD EPYC, Intel Xeon).", "r²SCAN relaxations in our DFT code at a strain of each sign, 19 runs (100 atoms): 76 to 413 s each on 16 vCPUs (AMD EPYC, Intel Xeon)."]}